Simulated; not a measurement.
{"formula": "Cs3Bi2Br9", "space_group": "P-3m1", "property": "point defect", "of": {"defect": "O on Br's site", "site": ["Br", "3e", 0.5, 0, 0]}, "method": {"name": "HSE06 supercell at one k-point, with the atoms held where r²SCAN+rVV10 left them after a search in PBEsol, and corrected for its size", "program": "VASP 6.6.1, with our DFT code for the band gap and the permittivities, and pydefect 0.10.1 for the correction"}, "notes": ["Charges from +1 to −1 were calculated, in a supercell of 56 atoms whose images lie 9.8 Å apart. There, at one mean-value k-point, away from Γ, VASP relaxed ten defect structures with PBEsol, and then, with r²SCAN+rVV10, the best at each charge that the defect held. A relaxation stops, often at its first step in the second functional, once it is predicted to gain under 4 meV more in the first or 8 meV in the second, and that gain is counted. One that runs out of steps may have up to 50 meV left. The size correction (after Kumagai and Oba) uses a static permittivity taken as 9.5 to 9.7 by axis. In our DFT code's perturbation theory with r²SCAN a polar vibration is too near zero in frequency to fix the permittivity, and that vibration is taken as real and very soft. Of two sites it is on the one that is lowest at a charge of −1, by 0.66 eV in PBEsol. Its other charges were started only there, and on another site its levels may differ.", "Only the nearest neighbours are listed, so longer bonds may be left out.", "In such a compound of Bi, HSE06's gap may be too wide as well as too narrow, and the levels' depths err with it.", "The remaining notes are on the crystal's structure and ground state.", "Without spin–orbit coupling, the gap in r²SCAN+rVV10 of a compound of Pb, Bi or Po can be far wider than the real one, as it is in PbTe and Bi₂Te₃.", "With spin–orbit coupling a gap in r²SCAN+rVV10 is usually too narrow, so it needn't be nearer the real one than the gap without."], "caution": "Some of these results are doubtful; see the notes after them.", "values": {"host_band_gap_eV": 3.13, "stable_charges": null, "transition_levels": [{"charges": "+1/-1", "above_valence_band_eV": null, "below_conduction_band_eV": null}]}, "structure": {"cell": {"a": 7.896, "c": 9.798}, "sites": [["Cs", "1a", 0, 0, 0], ["Cs", "2d", "1/3", "2/3", 0.336], ["Bi", "2d", "1/3", "2/3", 0.8068], ["Br", "3e", 0.5, 0, 0], ["Br", "6i", 0.1638, 0.8362, 0.6593]], "relaxed_in": "r²SCAN+rVV10", "starting_structure": "a measured one from the Crystallography Open Database"}, "ground_state": {"method": "r²SCAN+rVV10", "program": "our DFT code", "energy_above_hull_meV_per_atom": 0, "magnetic_order": "none"}, "notes_on_the_results": {"notes": ["VASP then ran HSE06 on two of the defect's structures and on the perfect cell, with the atoms held. Those are the states that were stable in r²SCAN or might become so, and the hybrid hasn't tested any other charge. The valence-band top is the perfect cell's highest level, moved by r²SCAN's step from its k-point to the true top, and the gap of 3.1 eV is HSE06's by our DFT code. These values leave out spin–orbit coupling, which narrows the ground state's gap by 0.85 eV.", "As the Fermi level rises through the gap, the defect's charge seems to go from +1 to −1. (+1/−1) isn't settled: at a charge of 0, the search for a trapped hole found only one that has at most a quarter of its orbital on any one atom, and whose depth this method can't give. Such a carrier can still be a small polaron that one atom shares with its neighbours. By r²SCAN or r²SCAN+rVV10, with the self-interaction taken out, most that we examined had over two thirds of their orbital on seven atoms. Whatever that state's energy, the charges +1 and −1 cross 0.31 eV above the valence-band top and 2.82 eV below the conduction-band bottom, so the acceptor level is at least that deep. The charge of +1 may not be stable at all, since the state at a charge of 0 may lie lower.", "Counting from the valence-band top, the study from r²SCAN+rVV10's energies, in the same gap, has (+1/−1) unsettled at 0.37 eV. Not all of that study's levels are settled.", "At a charge of −1, it has 2 Bi at 2.14 Å and 1 Cs at 3.40 Å, where Br had 2 Bi at 2.96 Å and 4 Cs at 3.95 to 4.00 Å (of which 3 Cs are now 4.37 to 4.69 Å away), and lies 0.5 Å off the site, and 2 Bi atoms have moved 0.9 Å towards the defect's site. At a charge of +1, it has 2 Bi at 2.13 Å and 1 Cs at 3.84 Å, where Br had 2 Bi at 2.96 Å and 4 Cs at 3.95 to 4.00 Å (of which 3 Cs are now 4.35 to 4.46 Å away), and 2 Bi atoms have moved 0.8 Å towards the defect's site.", "Another form of this crystal is 4 meV per atom lower, so this one may be unstable to a distortion that this supercell can't hold."], "on_the_method": {"known_error": "Only two deep acceptors' levels were checked, which were 0.06 and 0.13 eV deeper than measured."}}, "run_times": {"this_property": ["Our DFT code, r²SCAN single point, 2 runs (14 atoms): 8 s (18 k-points) and 23 s (100 k-points) on 4 vCPUs (AMD EPYC).", "Our DFT code, r²SCAN single point with band energies (14 atoms, 18 k-points, bands at 45 k-points): 11 s on 16 vCPUs (AMD EPYC).", "Our DFT code, r²SCAN single point with band energies (14 atoms, 18 k-points, bands at 15 k-points): 18 s on 4 vCPUs (AMD EPYC).", "Our DFT code, HSE06 single point with band energies (14 atoms, 18 k-points, bands at 2 k-points): 85 s on 16 vCPUs (Intel Xeon).", "Our DFT code, r²SCAN single point with band energies (14 atoms, 36 k-points, bands at 4 k-points): 14 s on 4 vCPUs (Intel Xeon).", "Our DFT code, r²SCAN DFPT Γ-point phonons, permittivity and Born charges with their ground state (14 atoms, 36 k-points, further k-points of its own for the field's response): 56 s on 16 vCPUs (Intel Xeon).", "pydefect, finite-size charge corrections, 20 runs: 2 to 4 s each on 4 vCPUs (AMD EPYC), summing to 47 s.", "Its runs, timed or not, include those on the perfect crystal, and the semilocal search for the defect's structures."]}}